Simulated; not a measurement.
{"formula": "RbSnF3", "space_group": "Pmmn", "property": "relaxed structure and formation energy", "method": {"name": "r²SCAN+rVV10", "program": "dft", "known_error": "On layered crystals in our tests, it missed measured formation enthalpies by 0.08 eV per atom and volumes by 1.9% on average; but in 131 F-rich crystals, r²SCAN+rVV10, mostly without a U, made every volume smaller than the measured one, by 6% on average. Its competing phases and elements may have used any of our builds. Put on one zero, their energies agreed within 0.13 meV per atom in nine of ten, but about one magnetic run in fifty ended in another state."}, "notes": ["A learned potential took the relaxation's first steps, and DFT finished it. No distortion of lower symmetry was looked for, except any that an order of spins or orbitals brings, so the crystal may be unstable against one.", "The values with spin–orbit coupling rest on a further run, with no atom moved. All the others leave it out.", "The hull is built from a list of measured and predicted phases of these elements, in the same method. Most of those were relaxed by a learned potential and then loosely by DFT, which in a few left the potential's cell as it was.", "A label such as F1 counts that element's sites, in the structure's order.", "The formation energy is relative to bcc Rb, grey Sn and F₂ molecules.", "The gap of a halide in r²SCAN+rVV10 is typically 25 to 35% too narrow, by our tests."], "caution": "Some of these results are doubtful; see the notes after them.", "structure": {"origin_choice": 2, "cell": {"a": 4.34, "b": 6.101, "c": 7.818}, "sites": [["Rb", "2a", 0.25, 0.25, 0.124], ["Sn", "2a", 0.25, 0.25, 0.626], ["F", "2b", 0.25, 0.75, 0.302], ["F", "4e", 0.25, 0.0159, 0.8098]], "relaxed_in": "r²SCAN+rVV10", "before_relaxation": {"source": "a calculated one from the Alexandria database", "space_group": "P2_1/m", "cell": {"a": 4.514, "b": 6.312, "c": 8.349, "beta": 105.23}, "sites": [["Rb", "2e", 0.1835, 0.25, 0.3657], ["Sn", "2e", 0.4289, 0.25, 0.865], ["F", "2e", 0.9064, 0.25, 0.8196], ["F", "4f", 0.3391, 0.0206, 0.6803]]}}, "values": {"formation_energy_eV_per_atom": -2.728, "energy_above_hull_meV_per_atom": 17, "cohesive_energy_eV_per_atom": 4.12, "band_gap_eV": 3.88, "gap_is_direct": false, "least_direct_gap_eV": 4.04, "density_g_per_cm3": 4.19, "volume_Å3_per_atom": 20.7, "magnetic_order": "none", "formation_energy_with_spin_orbit_eV_per_atom": -2.723, "band_gap_with_spin_orbit_eV": 3.87, "least_direct_gap_with_spin_orbit_eV": 4.03, "dimensions_of_bonding": 2, "is_polar": false, "nearest_neighbours_Å": {"Sn–F": 2.03, "Rb–F": 2.76}, "neighbours": {"Rb": "8 F (4 at 2.76, 2 at 2.84 and 2 at 3.35 Å) [2 more F at 3.98 Å]", "Sn": "4 F (2 at 2.03 and 2 at 2.24 Å) [SnF₄, all to one side, with angles of 80, 90 and 151°]", "F1": "2 Sn at 2.24 Å (151° apart) and 2 Rb at 3.35 Å", "F2": "1 Sn at 2.03 Å and 3 Rb (2 at 2.76 and 1 at 2.84 Å)"}, "shortest_distances_of_other_pairs_Å": {"Rb–Sn": 3.89}, "lowest_mixture_of_other_formulas": [{"formula": "Rb2SnF6", "space_group": "P-3m1", "share_of_atoms": 0.9, "formation_energy_eV_per_atom": -3.051, "structure_is_from": "the Materials Project"}, {"formula": "Sn", "share_of_atoms": 0.1}], "energy_above_that_mixture_meV_per_atom": 17}, "measured": ["Measured on RbSnF3 (P21/c): volume 20.64 Å³/atom (296 K, diffraction)."], "notes_on_the_results": {"notes": ["The crystal's relaxation moved far from the starting structure.", "The crystal's relaxation began in space group P2_1/m with 10 atoms in the primitive cell, and ended within 0.03 Å of the higher symmetry of space group Pmmn.", "Through its 4 F, Sn shares corners with 2 Sn (Sn–F–Sn 151°). That count leaves out Rb.", "The strongest bonds, judged by their lengths, form layers, and the shortest contact between those is Rb–Sn at 3.92 Å.", "Another structure of this formula, a measured one (COD 1562485) in space group P2_1/c, lies 11 meV per atom below the crystal. That structure has a formation energy of −2.740 eV per atom and 19.5 Å³ per atom, and is listed with 80 atoms in its primitive cell. On its own mesh of k-points, that structure's gap is 3.8 eV in r²SCAN+rVV10.", "No moments survive from a start with parallel spins.", "The band gap is indirect, from a point near k = (0.32, 0, 0.5) to the zone-boundary point k = (0.5, 0.5, 0.5). The least direct gap lies at the zone-boundary point k = (0.5, 0.5, 0.5). Here k is in the reciprocal axes of the conventional cell."]}, "run_times": {"relaxation_and_ground_state": ["The learned potential PET-MAD, first guess at the structure, which DFT may not use (10 atoms): 23 s on 4 vCPUs (AMD EPYC).", "r²SCAN+rVV10 single point, 2 runs (10 atoms): 7 s (36 k-points) and 12 s (54 k-points, spin-polarised) on 4 vCPUs (Intel Xeon).", "r²SCAN+rVV10 relaxation, 3 runs (10 atoms): from 6 s (54 k-points, 2 steps) to 14 s (54 k-points, 14 steps) on 16 vCPUs (Intel Xeon), summing to 30 s.", "r²SCAN+rVV10 single point with band energies (10 atoms, 54 k-points, bands at 102 k-points): 7 s on 16 vCPUs (Intel Xeon).", "r²SCAN+rVV10 single point with band energies, 3 runs (10 atoms, 54 k-points): from 10 s (bands at 6 k-points) to 19 s (bands at 26 k-points) on 4 vCPUs (Intel Xeon), summing to 44 s.", "r²SCAN+rVV10+SOC single point with band energies (10 atoms, 36 k-points, bands at 13 k-points): 14 s on 16 vCPUs (Intel Xeon).", "Together these used 19 vCPU-minutes."]}}